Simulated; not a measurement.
{"formula": "K2HgUI6", "space_group": "R3", "property": "effective masses", "method": {"name": "r²SCAN+U without spin–orbit coupling or phonons, as the bare bands' conductivity masses, averaged over each edge's carriers at 300 K", "program": "The DFT code and BoltzTraP2 26.3.1", "known_error": "We have no test on magnets or on bands as narrow as its electrons', whose masses depend strongly on the functional and the U, and whose real carriers often hop as small polarons."}, "notes": ["A carrier's mass is the harmonic mean over directions.", "The distance to the next band is the least at one k-point, among the states within 0.1 eV of the edge.", "A density-of-states mass is that of one band with both spins which would hold as many carriers.", "The moments are held in their order, which a real crystal may have lost at 300 K. Another order, even of nearly the same energy, can halve or double a heavy mass.", "These masses can depend strongly on the U, and with the same U two codes differed by a quarter in one of our tests. Real carriers in such a crystal may hop as small polarons, which are left out.", "In reality an actinide's 5f bands are much changed by spin–orbit coupling and by correlation, which are left out, so the figures for any edge that is made of them are only a rough guide.", "Coordinates of k are in the reciprocal axes of the conventional cell.", "The remaining notes are on the crystal's structure and ground state.", "The ground state's moments on uranium are the spins alone, without the orbital moments that spin–orbit coupling brings. The real moments on uranium, and their order, may be quite different, or they may vanish.", "In our tests on UO₂, CeO₂ and CeF₃, the gap in r²SCAN+U was about 1 to 3 eV too narrow (against the measured gaps in Chen and Kaltsoyannis, J. Phys. Chem. C 126, 11426, 2022; Lukens et al., Chemical Science, 2023; and Itoh et al., Journal of Luminescence, 2009).", "With spin–orbit coupling a gap in r²SCAN+U is usually too narrow, so it needn't be nearer the real one than the gap without.", "r²SCAN+U can choose the wrong magnetic order, or give one to a crystal that really has none."], "caution": "Some of these results are doubtful; see the notes after them.", "values": {"electron_mass_mₑ": 16, "electron_masses_by_direction_mₑ": {"in the ab plane": 17, "along c": 14}, "electron_density_of_states_mass_mₑ": 10, "effective_density_of_conduction_states_at_300_K_per_cm3": 8.5e+20, "conduction_bottom_at": "zone-boundary point k = (0, 0.5, 1)", "distance_to_the_next_conduction_band_of_its_spin_eV": 0.0, "distance_to_the_conduction_bottom_of_the_other_spin_eV": 1.13, "hole_mass_mₑ": 1.4, "hole_masses_by_direction_mₑ": {"in the ab plane": 1.3, "along c": 1.9}, "hole_density_of_states_mass_mₑ": 0.86, "effective_density_of_valence_states_at_300_K_per_cm3": 2e+19, "valence_top_at": "zone-boundary point k = (0, 0, 1.5)", "distance_to_the_next_valence_band_of_its_spin_eV": 0.57, "distance_to_the_valence_top_of_the_other_spin_eV": 0.21}, "structure": {"cell": {"a": 8.567, "c": 24.279}, "sites": [["K", "3a", 0, 0, 0], ["K", "3a", 0, 0, 0.4764], ["Hg", "3a", 0, 0, 0.161], ["U", "3a", 0, 0, 0.6587], ["I", "9b", 0.022, 0.7262, 0.5847], ["I", "9b", 0.0548, 0.372, 0.3985]], "relaxed_in": "r²SCAN+U (U = 1 eV on uranium)", "starting_structure": "a calculated one from the Alexandria database"}, "ground_state": {"method": "r²SCAN+U", "program": "dft", "energy_above_hull_meV_per_atom": 83, "magnetic_order": "ferromagnetic", "kind_of_order_is_decided_in_this_method": false}, "notes_on_the_results": {"notes": ["The gap of these bands, 0.99 eV, is well under HSE06's, 1.91, so their edges may be other states than the real ones, or have other shapes.", "The remaining notes are on the crystal's structure and ground state.", "The magnetic order is undecided, since the lowest states are too close to rank with confidence. The spins lie 8.6 Å or more apart and hardly couple, so they would be paramagnetic at all but the lowest temperatures.", "The gap depends on the order: in r²SCAN+U and on the same k-points, another state, with opposed spins and no net moment, has a gap that is 0.12 eV wider."]}, "run_times": {"this_property": ["r²SCAN+U single point with band energies, 5 runs (10 atoms, 98 k-points, spin-polarised): from 63 s (bands at 19 k-points) to 9.9 min (bands at 320 k-points) on 16 vCPUs (Intel Xeon), summing to 25 min.", "BoltzTraP2, band interpolation and Boltzmann transport (10 atoms, 4 bands, 208 irreducible k-points): 3 s on 4 vCPUs (AMD EPYC).", "Together these used 6.7 vCPU-hours."]}}